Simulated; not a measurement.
{"formula": "MoF4", "space_group": "P1", "property": "dielectric response", "method": {"name": "r²SCAN+U+rVV10 (U = 2.7 eV on Mo) finite displacements for the vibrations and the Born charges, by forces and Berry phases, and HSE06 perturbation theory for the electronic permittivity, at 0 K, in its magnetic order", "program": "dft", "known_error": "In our tests of this method on magnetic insulators in which HSE06 gave a value, most of them with a U, the electronic permittivity was typically 5% from the measured one (12 crystals, whose mean errors reached 10%), and the static one typically 7% (15, many measured at room temperature, whose mean errors reached 21%), but no tested crystal was made of layers or chains or had a moment on a 4d or 5d metal."}, "notes": ["Perturbation theory here doesn't take r²SCAN with spin, so the electronic permittivity is HSE06's, on the same structure.", "The indices and the reflectance, at normal incidence, hold well below the gap and above the vibrations, and the polarisability is by Clausius and Mossotti's relation. A single permittivity is a mean over directions, and the single index and the reflectance follow from the mean electronic permittivity. The principal indices are listed lowest first, and the birefringence is their spread.", "Tensors have x along a and y in the plane of a and b, and a Born tensor is that of the atom at its site's listed position, with a row for each direction of the field. An element's sites are numbered in the structure's order.", "The listed frequencies are harmonic, at Γ and transverse, with each degenerate set given once. Stability away from Γ wasn't calculated.", "The static permittivity is for a cell that keeps its shape, so it leaves out any part from a piezoelectric strain.", "The remaining notes are on the crystal's structure and ground state.", "r²SCAN+U+rVV10 can choose the wrong magnetic order, or give one to a crystal that really has none."], "caution": "Some of these results are doubtful; see the notes after them.", "values": {"static_permittivity": 5.76, "electronic_permittivity": 2.79, "ionic_permittivity": 2.97, "refractive_index": 1.67, "principal_refractive_indices": [1.526, 1.728, 1.745], "birefringence": 0.219, "reflectance_below_the_gap": 0.063, "electronic_polarisability_Å3_per_formula_unit": 5.49, "static_permittivity_tensor": [[7.34, 0, 0.01], [0, 6.93, 0.02], [0.01, 0.02, 3.02]], "electronic_permittivity_tensor": [[3.05, 0, 0.01], [0, 2.99, 0], [0.01, 0, 2.33]], "born_charges_e": [{"site": "Mo1", "mean": 4.28, "tensor": [[5.09, 0.03, -0.04], [-0.03, 4.81, 0.01], [0.28, 0.01, 2.95]]}, {"site": "Mo2", "mean": 4.29, "tensor": [[5.09, -0.03, 0.07], [0.02, 4.81, 0.01], [-0.26, 0.01, 2.97]]}, {"site": "F1", "mean": -1.09, "tensor": [[-1.17, 0.85, 0.01], [0.87, -1.44, 0], [0.01, -0.01, -0.65]]}, {"site": "F2", "mean": -1.09, "tensor": [[-1.17, -0.85, 0], [-0.87, -1.44, 0], [0.01, 0, -0.65]]}, {"site": "F3", "mean": -1.08, "tensor": [[-1.13, -0.83, 0.01], [-0.75, -1.38, -0.02], [-0.01, -0.03, -0.73]]}, {"site": "F4", "mean": -1.08, "tensor": [[-1.13, 0.83, 0], [0.75, -1.38, 0], [-0.02, 0, -0.73]]}, {"site": "F5", "mean": -0.85, "tensor": [[-1.1, 0.01, 0.59], [0, -0.49, 0], [0.49, 0, -0.98]]}, {"site": "F6", "mean": -0.9, "tensor": [[-1.07, -0.01, -0.65], [0, -0.49, 0], [-0.53, -0.01, -1.13]]}, {"site": "F7", "mean": -1.25, "tensor": [[-1.71, 1.09, 0.01], [1.1, -1.5, 0], [0.02, -0.01, -0.53]]}, {"site": "F8", "mean": -1.24, "tensor": [[-1.71, -1.09, 0.01], [-1.1, -1.5, 0.02], [0.02, 0.03, -0.53]]}], "infrared_active_frequencies_cm-1": [27, 95, 125, 145, 176, 189, 219, 263, 269, 274, 292, 300, 317, 339, 347, 355, 362, 411, 425, 456, 457, 478, 504, 530, 560, 668, 685], "permittivity_that_each_adds": [0.0, 0.13, 0.01, 0.01, 0.02, 0.01, 0.0, 0.12, 0.51, 0.19, 0.01, 0.13, 0.01, 0.01, 0.0, 0.0, 0.01, 0.4, 0.61, 0.31, 0.12, 0.22, 0.0, 0.0, 0.01, 0.06, 0.07], "other_optical_frequencies_cm-1": [], "highest_polar_longitudinal_frequency_cm-1": 720}, "structure": {"cell": {"a": 4.915, "b": 5.225, "c": 5.574, "alpha": 117.47, "beta": 102.42, "gamma": 90.01}, "sites": [["Mo", "1a", 0, 0, 0], ["Mo", "1a", 0.4451, 0.5024, 0.0048], ["F", "1a", 0.1661, 0.6352, 0.7659], ["F", "1a", 0.1656, 0.136, 0.7656], ["F", "1a", 0.2741, 0.3773, 0.2508], ["F", "1a", 0.287, 0.8777, 0.251], ["F", "1a", 0.6153, 0.3559, 0.7105], ["F", "1a", 0.6915, 0.8492, 0.6977], ["F", "1a", 0.7554, 0.3244, 0.1664], ["F", "1a", 0.7676, 0.8293, 0.1669]], "relaxed_in": "r²SCAN+U+rVV10 (U = 2.7 eV on Mo)", "starting_structure": "a calculated one from the Materials Project"}, "ground_state": {"method": "r²SCAN+U+rVV10", "program": "dft", "energy_above_hull_meV_per_atom": 22, "magnetic_order": "antiferromagnetic"}, "notes_on_the_results": {"notes": ["Light that passes straight through the layers has indices of 1.728 and 1.745, which differ by 0.017.", "For a field straight across the layers the static permittivity is 3.02. Of the 2.97 that the ions add to the mean permittivity, 0.61 comes from the vibration at 425 cm⁻¹ (kinetic energy 86% F and 14% Mo), 0.51 from that at 269 cm⁻¹ (74% F and 26% Mo) and 0.40 from that at 411 cm⁻¹ (93% F). The lowest vibration that adds 0.1 or more is at 95 cm⁻¹ (99% F), and adds 0.13. The polar vibrations' mean frequency, weighted by what each adds and taken over inverse squares, is 277 cm⁻¹. That leaves out those under 95 cm⁻¹, which together add under 0.01.", "The lowest optical vibration's kinetic energy is 100% F, and the highest one's 81% F and 19% Mo.", "The lowest vibration at Γ, at 27 cm⁻¹, is too near zero to tell whether the crystal would distort.", "The stiffness against its softest strain is too small, or too uncertain, to tell whether the structure is mechanically stable.", "For comparison, the crystal was relaxed again and calculated wholly in PBEsol, with a U of 4.38 eV on Mo, without dispersion forces. Its volume there is 15.6% larger, and its space group is Cm. Its gap on the k-mesh is then 2.63 eV. That gives a mean electronic permittivity of 2.62 and a static one of 5.20, with the lowest vibration at 46 cm⁻¹. That relaxation, and any run in PBEsol with phonons or Berry phases, count in this record's times, but not in its values.", "The remaining notes are on the crystal's structure and ground state.", "The crystal's relaxation moved far from the starting structure.", "The crystal's structure is within 0.1 Å of space group Cm.", "Another structure of this formula, one built by analogy with a form of CrF₄, in space group C2/c, lies 8 meV per atom below the crystal.", "A U works against bonds between atoms of Mo or W, and favours moments in their place. In this crystal, atoms of Mo or W have moments, and their polyhedra share edges or faces. Not all such neighbours really bond. But if these do, their moments, their couplings and the gap may be false, and a form with shorter bonds may be more stable.", "The gap in r²SCAN+U+rVV10 may be too narrow, but a U on Mo or W can also open a gap in a crystal that is really a metal."]}, "run_times": {"this_property": ["r²SCAN+U+rVV10 finite-difference Γ-point phonons with their ground state (20 atoms, 75 k-points, spin-polarised): 28 min on 16 vCPUs (Intel Xeon).", "r²SCAN+U+rVV10 single point with Berry-phase polarisation, 61 runs (20 atoms, 108 k-points, spin-polarised): 19 to 75 s each on 16 vCPUs, summing to 46 min.", "HSE06 single point (20 atoms, 24 k-points, spin-polarised): 6.4 min on 16 vCPUs (Intel Xeon).", "HSE06 DFPT permittivity and Born charges with their ground state (20 atoms, 24 k-points, further k-points of its own for the field's response, spin-polarised): 11 min on 32 vCPUs (Intel Xeon).", "PBEsol+U single point, 4 runs (20 atoms, spin-polarised): from 11 s (18 k-points, light settings) to 20 s (40 k-points) on 4 vCPUs (AMD EPYC), summing to 59 s.", "PBEsol+U search for the lowest filling of the orbitals, 2 runs (20 atoms, 12 k-points, spin-polarised, light settings): 12 to 49 s each on 4 vCPUs (AMD EPYC).", "PBEsol+U relaxation, 3 runs (20 atoms, spin-polarised): from 14 s (40 k-points, 2 steps) to 44 s (40 k-points, 16 steps) on 16 vCPUs (AMD EPYC), summing to 86 s.", "PBEsol+U single point with band energies, 2 runs (20 atoms, 144 k-points, spin-polarised): 29 s (bands at 14 k-points) and 52 s (bands at 139 k-points) on 16 vCPUs (AMD EPYC).", "PBEsol+U DFPT Γ-point phonons, permittivity and Born charges with their ground state (20 atoms, 75 k-points, further k-points of its own for the field's response, spin-polarised): 8.8 min on 16 vCPUs (Intel Xeon).", "Together these used 31 vCPU-hours."]}}